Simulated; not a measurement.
{"series": "Core levels of the products of the adsorption of compounds of C on bare β-Si₃N₄(0001)", "what_changes": "the ligands", "about": "These values are gathered from the members' own records, and the series may have further members that aren't given here. A pair of members is compared in the methods that have both. The methods disagree on it if two put it in opposite orders, each by more than any stated margin, and it's otherwise too close to tell if one is within that margin. Signs are counted likewise. A percentage is null where the mean size is within the margin. Agreement between methods doesn't show that they're right.", "quantities": [{"quantity": "C 1s binding energy from the clean face's vacuum level, in eV", "methods_and_checks": ["Plane-wave PAW DFT in VASP 6.6.1, as the difference of total energies with and without a core hole, corrected on a surface for the hole's periodic images. Each functional takes the same structure, which r²SCAN+rVV10 in our DFT code relaxed, mostly from a learned potential's proposal. Each element's binding energies are tied to one measured line, so the functionals' agreement on their size shows little, and it's their changes between members that test them. The runs have a frozen core, and on our test molecules r²SCAN's 2p shifts of Al, Si, P and S were on average 6 to 7% larger than all-electron PySCF's, by up to 0.6 eV, and some metals' were off by as large a share or more. A small shift whose initial- and final-state parts nearly cancel can be off by a larger one. A member with unlike atoms of an element gives the sort that its note names. Unless the quantity names an element, that atom can be of another element from one member to the next, as the one that binds comes first. Outside metals each face has its own zero, its vacuum level, so a change of binding energy between faces includes that of their potentials, and spectra wouldn't show it as it stands. Members can differ in their site and coverage, and their own records have the known errors."], "members": [{"member": "CH4", "note": "1s of C in CH3, bonded to 3 H, and to Si of the surface; its sort is unchecked against measurements", "r²SCAN": 289.08, "HSE06": 289.08, "PBEsol": 289.17}, {"member": "CHF3", "note": "1s of C in CHF, bonded to H and F, and to N of the surface; its own record has a doubt; its sort is unchecked against measurements. Its energy was slow to settle, probably as electrons drifted into a level that the hole pulls down, so every functional's value may include some or all of that transfer.", "r²SCAN": 294.05, "HSE06": 294.63, "PBEsol": 293.85}, {"member": "CF4", "note": "1s of C in CF2, bonded to 2 F, and to N of the surface; its own record has a doubt; its sort is unchecked against measurements. Its energy was slow to settle, probably as electrons drifted into a level that the hole pulls down, so every functional's value may include some or all of that transfer. Its values, but for PBEsol's, are from a second start, which stops sooner, with less transfer of electrons, and where a transfer is real the first may be the better.", "r²SCAN": 296.36, "HSE06": 296.57, "PBEsol": 296.09}], "agreement": {"margin": 0.1, "all methods": {"on_each_member's_sign": {"agree": 3, "disagree": 0}, "on_each_pair's_order": {"agree": 3, "disagree": 0}}, "HSE06 against r²SCAN": {"on_each_member's_sign": {"agree": 3, "disagree": 0}, "on_each_pair's_order": {"agree": 3, "disagree": 0}, "mean_difference": 0.263, "mean_absolute_difference_as_percent_of_the_mean_size": 0.1, "mean_absolute_difference_in_changes_between_members_as_percent_of_their_mean_size": 8.0}, "PBEsol against r²SCAN": {"on_each_member's_sign": {"agree": 3, "disagree": 0}, "on_each_pair's_order": {"agree": 3, "disagree": 0}, "mean_difference": -0.127, "mean_absolute_difference_as_percent_of_the_mean_size": 0.1, "mean_absolute_difference_in_changes_between_members_as_percent_of_their_mean_size": 4.9}}}, {"quantity": "shift of the named atom's line from the free molecule's, in eV", "methods_and_checks": ["Plane-wave PAW DFT in VASP 6.6.1, as the difference of total energies with and without a core hole, corrected on a surface for the hole's periodic images. Each functional takes the same structure, which r²SCAN+rVV10 in our DFT code relaxed, mostly from a learned potential's proposal. Each element's binding energies are tied to one measured line, so the functionals' agreement on their size shows little, and it's their changes between members that test them. The runs have a frozen core, and on our test molecules r²SCAN's 2p shifts of Al, Si, P and S were on average 6 to 7% larger than all-electron PySCF's, by up to 0.6 eV, and some metals' were off by as large a share or more. A small shift whose initial- and final-state parts nearly cancel can be off by a larger one. A member with unlike atoms of an element gives the sort that its note names. Unless the quantity names an element, that atom can be of another element from one member to the next, as the one that binds comes first. Outside metals each face has its own zero, its vacuum level, so a change of binding energy between faces includes that of their potentials, and spectra wouldn't show it as it stands. Members can differ in their site and coverage, and their own records have the known errors."], "members": [{"member": "CH4", "note": "1s of C in CH3, bonded to 3 H, and to Si of the surface; counted from free CH4's C bonded to 4 H; its sort is unchecked against measurements", "r²SCAN": -1.76, "HSE06": -1.76, "PBEsol": -1.67}, {"member": "CHF3", "note": "1s of F, bonded to Si of the surface; counted from free CHF3's F bonded to C; its sort is unchecked against measurements", "r²SCAN": -3.19, "HSE06": -3.3, "PBEsol": -3.18}, {"member": "CF4", "note": "1s of F, bonded to Si of the surface; the mean of 1 at -4.33 and 1 at -3.76 in r²SCAN; counted from free CF4's F bonded to C; its sort is unchecked against measurements", "r²SCAN": -4.04, "HSE06": -4.2, "PBEsol": -4.01}], "agreement": {"margin": 0.1, "all methods": {"on_each_member's_sign": {"agree": 3, "disagree": 0}, "on_each_pair's_order": {"agree": 3, "disagree": 0}}, "HSE06 against r²SCAN": {"on_each_member's_sign": {"agree": 3, "disagree": 0}, "on_each_pair's_order": {"agree": 3, "disagree": 0}, "mean_difference": -0.09, "mean_absolute_difference_as_percent_of_the_mean_size": 3.0, "mean_absolute_difference_in_changes_between_members_as_percent_of_their_mean_size": 7.0}, "PBEsol against r²SCAN": {"on_each_member's_sign": {"agree": 3, "disagree": 0}, "on_each_pair's_order": {"agree": 3, "disagree": 0}, "mean_difference": 0.0433, "mean_absolute_difference_as_percent_of_the_mean_size": 1.4, "mean_absolute_difference_in_changes_between_members_as_percent_of_their_mean_size": 3.5}}}, {"quantity": "shift from the substrate's own line, of a surface atom that the species has changed, in eV", "methods_and_checks": ["Plane-wave PAW DFT in VASP 6.6.1, as the difference of total energies with and without a core hole, corrected on a surface for the hole's periodic images. Each functional takes the same structure, which r²SCAN+rVV10 in our DFT code relaxed, mostly from a learned potential's proposal. Each element's binding energies are tied to one measured line, so the functionals' agreement on their size shows little, and it's their changes between members that test them. The runs have a frozen core, and on our test molecules r²SCAN's 2p shifts of Al, Si, P and S were on average 6 to 7% larger than all-electron PySCF's, by up to 0.6 eV, and some metals' were off by as large a share or more. A small shift whose initial- and final-state parts nearly cancel can be off by a larger one. A member with unlike atoms of an element gives the sort that its note names. Unless the quantity names an element, that atom can be of another element from one member to the next, as the one that binds comes first. Outside metals each face has its own zero, its vacuum level, so a change of binding energy between faces includes that of their potentials, and spectra wouldn't show it as it stands. Members can differ in their site and coverage, and their own records have the known errors."], "members": [{"member": "CH4", "note": "2p3/2 of surface Si bonded to 3 N, and to C of the species; its sort is unchecked against measurements", "r²SCAN": -0.89, "HSE06": -0.89, "PBEsol": -0.81}, {"member": "CHF3", "note": "2p3/2 of surface Si bonded to 3 N, and to F of the species; its sort is unchecked against measurements", "r²SCAN": 0.0, "HSE06": 0.01, "PBEsol": 0.0}, {"member": "CF4", "note": "2p3/2 of surface Si bonded to 3 N, and to F of the species; the mean of 1 at -0.10 and 1 at 0.54 in r²SCAN; its sort is unchecked against measurements", "r²SCAN": 0.22, "HSE06": 0.23, "PBEsol": 0.2}], "agreement": {"margin": 0.1, "all methods": {"on_each_member's_sign": {"agree": 2, "disagree": 0, "too_close_to_tell": 1}, "on_each_pair's_order": {"agree": 3, "disagree": 0}}, "HSE06 against r²SCAN": {"on_each_member's_sign": {"agree": 2, "disagree": 0, "too_close_to_tell": 1}, "on_each_pair's_order": {"agree": 3, "disagree": 0}, "mean_difference": 0.00667, "mean_absolute_difference_as_percent_of_the_mean_size": 1.8, "mean_absolute_difference_in_changes_between_members_as_percent_of_their_mean_size": 0.9}, "PBEsol against r²SCAN": {"on_each_member's_sign": {"agree": 2, "disagree": 0, "too_close_to_tell": 1}, "on_each_pair's_order": {"agree": 3, "disagree": 0}, "mean_difference": 0.02, "mean_absolute_difference_as_percent_of_the_mean_size": 9.0, "mean_absolute_difference_in_changes_between_members_as_percent_of_their_mean_size": 9.0}}}, {"quantity": "F 1s binding energy from the clean face's vacuum level, in eV", "methods_and_checks": ["Plane-wave PAW DFT in VASP 6.6.1, as the difference of total energies with and without a core hole, corrected on a surface for the hole's periodic images. Each functional takes the same structure, which r²SCAN+rVV10 in our DFT code relaxed, mostly from a learned potential's proposal. Each element's binding energies are tied to one measured line, so the functionals' agreement on their size shows little, and it's their changes between members that test them. The runs have a frozen core, and on our test molecules r²SCAN's 2p shifts of Al, Si, P and S were on average 6 to 7% larger than all-electron PySCF's, by up to 0.6 eV, and some metals' were off by as large a share or more. A small shift whose initial- and final-state parts nearly cancel can be off by a larger one. A member with unlike atoms of an element gives the sort that its note names. Unless the quantity names an element, that atom can be of another element from one member to the next, as the one that binds comes first. Outside metals each face has its own zero, its vacuum level, so a change of binding energy between faces includes that of their potentials, and spectra wouldn't show it as it stands. Members can differ in their site and coverage, and their own records have the known errors."], "members": [{"member": "CHF3", "note": "1s of F, bonded to Si of the surface; its sort is unchecked against measurements", "r²SCAN": 691.37, "HSE06": 691.26, "PBEsol": 691.37}, {"member": "CF4", "note": "1s of F, bonded to Si of the surface; the mean of 1 at 691.06 and 1 at 691.64 in r²SCAN; its sort is unchecked against measurements", "r²SCAN": 691.35, "HSE06": 691.22, "PBEsol": 691.32}], "agreement": {"margin": 0.1, "all methods": {"on_each_member's_sign": {"agree": 2, "disagree": 0}, "on_each_pair's_order": {"agree": 0, "disagree": 0, "too_close_to_tell": 1}}, "HSE06 against r²SCAN": {"on_each_member's_sign": {"agree": 2, "disagree": 0}, "on_each_pair's_order": {"agree": 0, "disagree": 0, "too_close_to_tell": 1}, "mean_difference": -0.12, "mean_absolute_difference_as_percent_of_the_mean_size": 0.0, "mean_absolute_difference_in_changes_between_members_as_percent_of_their_mean_size": null}, "PBEsol against r²SCAN": {"on_each_member's_sign": {"agree": 2, "disagree": 0}, "on_each_pair's_order": {"agree": 0, "disagree": 0, "too_close_to_tell": 1}, "mean_difference": -0.015, "mean_absolute_difference_as_percent_of_the_mean_size": 0.0, "mean_absolute_difference_in_changes_between_members_as_percent_of_their_mean_size": null}}}]}